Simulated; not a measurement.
{"formula": "Y4Rh7Sb6", "space_group": "Im-3m", "property": "Bader charges", "method": {"name": "r²SCAN, with Bader's analysis of the density", "program": "our DFT code", "known_error": "In our tests on over 100 crystals, our DFT code's and VASP's mean charges of an element differed by 0.01 e in the median, and by about 0.3 e at most, in perchlorates, where our DFT code's match a calculation with all the electrons."}, "notes": ["Sites are numbered by element in the order of the structure's list, and are given only where an element's atoms differ by 0.05 e or more.", "A Bader charge is not an oxidation state: in a salt it's usually smaller, and in an alloy it also counts how the atoms share the space.", "Our own script averages the atoms' charges, and gives any maximum of the density on a bond between two like atoms of a non-metal or metalloid to those atoms.", "Electrons between the atoms, as in an electride, count as an atom's unless the density has a maximum there.", "The values leave out spin–orbit coupling."], "values": {"mean_charges_e": {"Y": 1.74, "Rh": -0.78, "Sb": -0.25}, "charges_of_unlike_sites_e": {"Rh1": -0.6, "Rh2": -0.81}, "mean_basin_volumes_Å3": {"Y": 14.7, "Rh": 19.8, "Sb": 22.9}}, "structure": {"cell": {"a": 8.746}, "sites": [["Y", "8c", 0.25, 0.25, 0.25], ["Rh", "2a", 0, 0, 0], ["Rh", "12d", 0.25, 0, 0.5], ["Sb", "12e", 0.3185, 0, 0]], "relaxed_in": "r²SCAN", "starting_structure": "a calculated one from the Open Quantum Materials Database"}, "ground_state": {"method": "r²SCAN", "program": "our DFT code", "energy_above_hull_meV_per_atom": 0, "magnetic_order": "none"}, "run_times": {"this_property": ["Our DFT code, r²SCAN single point with Bader charges (17 atoms, 7×7×7 k-mesh): 44 s on 4 vCPUs (Intel Xeon)."]}}